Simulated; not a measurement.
{"formula": "NaCu3MnS4", "space_group": "P-43m", "property": "optical response and colour of a metal", "method": {"name": "r²SCAN", "program": "dft", "known_error": "In our tests on 21 metals, its reflectance near 633 nm missed the measured one by 4 percentage points in the median, but by 19 to 28 in copper, TiN and AuAl₂, and in an earlier test by 38 in VN."}, "notes": ["The spectrum is that of independent particles, without local fields or spin–orbit coupling. The free electrons' damping isn't calculated, but taken as 0.1 eV. The transitions between bands are smeared by 0.1 eV, and their lifetimes, which would smooth peaks and dips, are left out.", "A reflectance is a flat surface's at normal incidence, and the colour is that of its mirror reflection in daylight. They and ε are means over polarisations. The film is free-standing and has that mean ε, and the sunlight is AM1.5G. The sphere is far smaller than the wavelength, and a value for a range is a mean over photon energy. The dip is the lowest clear local minimum from 390 to 750 nm, and its place is only rough.", "r²SCAN puts the filled d bands of Cu too high, so any transitions from them begin too low, in a true metal by some tenths of an eV. These are the figures of the magnetic order that is given, and can change much with that order. The plasma energy and colour can be far off if the moments are false.", "The lowest plasmon is taken as the first energy at which ε₁ rises through zero with an ε₂ under 2, or under 5 if that zero is sharp. The strongest peak of energy loss can lie far higher. Over 8 eV ε₁ often grazes zero, so the plasmon can be many eV wide, and another zero could have counted. Its energy hasn't been tested against measurement.", "The remaining notes are on the crystal's structure and ground state.", "r²SCAN can give a metal moments that are too large, or that the real one lacks, and can choose the wrong order."], "caution": "The crystal's structure or ground state is in some doubt; see the notes after the results.", "values": {"unscreened_plasma_energy_of_free_electrons_eV": 1.16, "lowest_plasmon_eV": 17.73, "interband_onset_eV": null, "reflectance_percent": {"450 nm": 28, "550 nm": 17, "633 nm": 15, "650 nm": 16}, "permittivity_at_633_nm": {"ε1": 3.9, "ε2": 2.4}, "dip_in_reflectance": {"wavelength_nm": 600, "reflectance_percent": 13}, "interband_ε2": {"0.5 eV": 22, "0.75 eV": 5.6, "1 eV": 5.2, "1.25 eV": 2.7, "1.5 eV": 0.97, "2 eV": 2.1, "3 eV": 2.7, "5 eV": 3.1}, "colour_CIELAB": {"L*": 49, "a*": -3, "b*": -14, "C*": 15}, "sunlight_absorbed_by_an_opaque_piece_percent": 76, "daylight_through_a_10_nm_film_percent": 79, "absorption_of_a_small_sphere_in_water_um2_per_um3": {"400 to 700 nm": 10, "700 to 1350 nm": 11}, "mean_interband_ε2_from_800_to_2500_nm": 5.4}, "structure": {"cell": {"a": 5.572}, "sites": [["Na", "1a", 0, 0, 0], ["Cu", "3c", 0, 0.5, 0.5], ["Mn", "1b", 0.5, 0.5, 0.5], ["S", "4e", 0.2704, 0.2704, 0.2704]], "relaxed_in": "r²SCAN", "starting_structure": "a calculated one, made by putting other elements into a structure from the Materials Project or the Crystallography Open Database and relaxing it with the learned potential PET-OMat"}, "ground_state": {"method": "r²SCAN", "program": "dft", "energy_above_hull_meV_per_atom": 65, "magnetic_order": "ferromagnetic"}, "notes_on_the_results": {"notes": ["The mean ε₁ first rises through zero at 1.26 eV, but with an ε₂ of 2.7 that is too damped to count as a plasmon. With such a loss a zero counts only if its width is under a fifth of its energy, and this one's width is 0.52 eV. The lowest zero that is sharp, or has little loss, is the plasmon at 17.73 eV.", "Up to 8 eV, the mean ε₂ of the transitions between bands has 5 peaks, of which the lowest in energy and the most prominent are 2.7 at 1.9 eV, 6.4 at 2.8 eV, 5.2 at 4.4 eV and 6.5 at 6.1 eV. It is already over 1 at 0.3 eV, the lowest energy that is looked at, so no onset is given. A clear window, in which it stays under 1 just above the plasmon, is looked for only where the plasmon lies under 5 eV.", "Between 0.5 and 5 eV, a small sphere of it in water absorbs with its most prominent peak at 1.20 eV, where its cross-section for each volume is 21 μm² per μm³ and ε is −0.54 + 3.6i. By 5 eV that cross-section has risen further, to 26. The sphere's plasmon needs ε₁ near −3.5 and a small ε₂.", "The remaining notes are on the crystal's structure and ground state.", "The Mn ions lie on a symmetry axis and, by a rough count from the net moment, may have their d level partly filled. Uniform strains that split it led to no clearly lower state, but no run started from a Jahn–Teller distortion that alternates from ion to ion. So r²SCAN could have missed a gap that needs such a distortion, or an order of the orbitals or charges."]}, "run_times": {"this_property": ["r²SCAN single point with independent-particle optics (9 atoms, 686 k-points, 111 bands, k·p interpolation between the k-points, spin-polarised): 2.4 min on 4 vCPUs (Intel Xeon)."]}}